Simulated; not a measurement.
{"formula": "Ba3Hf2O7", "space_group": "I4/mmm", "property": "Seebeck coefficient against doping and temperature", "of": {"carriers": "electrons"}, "method": {"name": "Boltzmann equation at a constant relaxation time, on r²SCAN's bands with spin–orbit coupling", "program": "The DFT code and BoltzTraP2 26.3.1", "known_error": "In our only tests with gaps over 1 eV in r²SCAN, on three oxides and TiCoSb, whose gaps reach 2.2 eV, it fell short of all 14 measured coefficients, typically by a third. Our checks add no k-points between the lines that a note describes, so a value can occasionally be off by several times what they show, above all where many bands cross near an edge, as in a supercell."}, "notes": ["Each mass is that of one parabolic band with as many electrons and the same conductivity or Seebeck coefficient.", "The values without an axis are for grains of all orientations side by side.", "While one sign of carrier conducts, the coefficient depends on how the relaxation time changes with energy, and not on its length. The second set of values has scattering in proportion to the density of states, which in doped crystals missed measurements by more, nearly always falling short, and sometimes had the wrong sign.", "Doping only moves the Fermi level in the static crystal's bands, which is crude at 10²¹ per cm³. Phonon drag and polarons are left out, and whether the crystal can be so doped or so heated isn't calculated.", "The remaining notes are on the crystal's structure and ground state.", "The gap in r²SCAN is typically 20 to 30% too narrow, by our tests."], "structure": {"cell": {"a": 4.174, "c": 21.815}, "sites": [["Ba", "2a", 0, 0, 0], ["Ba", "4e", 0, 0, 0.1861], ["Hf", "4e", 0, 0, 0.4032], ["O", "2b", 0, 0, 0.5], ["O", "4e", 0, 0, 0.3078], ["O", "8g", 0, 0.5, 0.0958]], "relaxed_in": "r²SCAN", "starting_structure": "a calculated one from the Materials Project"}, "values": {"net_doping_per_cm3": [1e+18, 1e+19, 1e+20, 1e+21], "seebeck_coefficient_microvolt_per_K": {"300 K": [-514, -319, -158, -59], "600 K": [-648, -451, -264, -102], "900 K": [-708, -510, -315, -132]}, "seebeck_coefficient_with_scattering_by_density_of_states_microvolt_per_K": {"300 K": [-442, -246, -72, -56], "600 K": [-565, -368, -190, -89], "900 K": [-645, -448, -260, -111]}, "seebeck_coefficient_by_axis_microvolt_per_K": {"a": {"300 K": [-506, -311, -148, -62], "600 K": [-643, -446, -261, -104], "900 K": [-708, -510, -316, -134]}, "c": {"300 K": [-653, -457, -251, -42], "600 K": [-686, -487, -284, -81], "900 K": [-710, -512, -312, -113]}}, "conductivity_over_relaxation_time_1e18_per_ohm_m_s": {"300 K": [0.037, 0.36, 3.0, 27], "600 K": [0.029, 0.29, 2.8, 27], "900 K": [0.028, 0.28, 2.7, 28]}, "conductivity_over_relaxation_time_by_axis_1e18_per_ohm_m_s": {"a": {"300 K": [0.053, 0.51, 4.1, 35], "600 K": [0.039, 0.39, 3.7, 36], "900 K": [0.037, 0.37, 3.6, 37]}, "c": {"300 K": [0.0057, 0.059, 0.83, 10], "600 K": [0.0091, 0.091, 0.96, 9.6], "900 K": [0.0094, 0.095, 0.96, 9.1]}}, "fermi_level_above_the_conduction_band_bottom_eV": {"300 K": [-0.09, -0.03, 0.05, 0.21], "600 K": [-0.25, -0.13, 0.0, 0.2], "900 K": [-0.43, -0.25, -0.07, 0.19]}, "conductivity_mass_in_electron_masses": {"300 K": [0.76, 0.78, 0.93, 1.0], "600 K": [0.97, 0.98, 1.0, 1.0], "900 K": [1.0, 1.0, 1.0, 1.0]}, "seebeck_mass_in_electron_masses": {"300 K": [1.2, 1.2, 1.4, 2.0], "600 K": [1.7, 1.7, 1.8, 1.8], "900 K": [1.8, 1.8, 1.8, 1.7]}, "highest_power_factor_over_relaxation_time_1e10_W_per_m_K2_s": {"300 K": 12, "600 K": 31, "900 K": 49}, "doping_at_that_power_factor_per_cm3": {"300 K": 6e+20, "600 K": 6e+20, "900 K": 8e+20}, "seebeck_coefficient_at_that_power_factor_microvolt_per_K": {"300 K": -92, "600 K": -135, "900 K": -153}, "with_a_coefficient_of_at_least_100_microvolt_per_K": {"highest_power_factor_over_relaxation_time_1e10_W_per_m_K2_s": {"300 K": 12}, "doping_at_that_power_factor_per_cm3": {"300 K": 5e+20}, "seebeck_coefficient_at_that_power_factor_microvolt_per_K": {"300 K": -100}}, "gap_of_these_bands_eV": 4.15}, "ground_state": {"method": "r²SCAN", "program": "dft", "energy_above_hull_meV_per_atom": 0, "magnetic_order": "none"}, "notes_on_the_results": {"notes": ["The bands have a gap of 4.15 eV, against a gap of 4.19 eV without spin–orbit coupling.", "Within 0.3 eV of their bottom, the conduction bands have minima at Γ (one valley), at the zone-boundary point k = (0, 0, 1) (one valley, 0.07 eV higher) and at the zone-boundary point k = (0, 0, 1) (one valley, 0.21 eV higher). Here k is in the reciprocal axes of the conventional cell. Valleys with a barrier of under 15 meV between them count as one. Where two bands cross, the interpolation can make the crossing look like a valley.", "The sums count the calculated bands' states within 1.2 eV of the band edges, with BoltzTraP2's limit on the Fermi function's argument (fd._FD_XMAX) set to 60. For the second set, our script finds the mean squared velocity at each energy in bins of 0.005 meV, on up to eight randomly shifted k-meshes.", "BoltzTraP2 interpolated the bands from 393 k-points that symmetry leaves distinct, and misses further points near the edges by about 1 meV. The crystal's lattice planes lie up to 10.9 Å apart, so each k-point near a band edge was put on a line of 12 across the zone, at right angles to those planes. As a check, the sums were repeated with lines of half as many, and with a Fourier series that is smoother from one line to the next, each time with other random shifts. That changes the given tables of Seebeck coefficients and conductivities by 1% or less, with a coefficient's size taken as at least 86 μV/K and at most 500.", "The highest power factor is sought among the dopings of 10¹⁷ to 10²¹ per cm³ that give the coefficient the carriers' own sign, and leave the Fermi level within 0.5 eV of the gap. At 300 K its coefficient is under 100 μV/K in size, so the carriers' own conduction of heat would leave a poor thermoelectric."]}, "run_times": {"this_property": ["r²SCAN+SOC single point with band energies, 4 runs (12 atoms, 64 k-points): from 14 s (bands at 30 k-points) to 1.8 min (bands at 231 k-points) on 16 vCPUs, summing to 2.8 min.", "BoltzTraP2, band interpolation and Boltzmann transport, 3 runs (12 atoms, 16 bands): from 17 s to 23 s (both of those: 393 irreducible k-points) on 4 vCPUs (AMD EPYC), summing to 62 s.", "BoltzTraP2, band interpolation and search for valleys (12 atoms, 16 bands, 168 irreducible k-points): 5 s on 4 vCPUs (AMD EPYC).", "Together these used 49 vCPU-minutes."]}}